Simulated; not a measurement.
{"formula": "Fe2O2(TeO3)", "space_group": "P2_1/c", "property": "electronic permittivity and Born charges", "method": {"name": "HSE06 perturbation theory, with the ions held, on the structure from r²SCAN+U (U = 2.5 eV on Fe), in its magnetic order", "program": "dft", "known_error": "In our tests of HSE06 on 15 magnetic insulators, beside four in which it gave no value or didn't finish, the electronic permittivity was typically 6% from the measured one, and no crystal's mean error was much over 10%, except in two compounds of Eu, whose values were 20 and 51% too high."}, "notes": ["The indices and the reflectance, at normal incidence, hold well below the gap and above the vibrations, and the polarisability is by Clausius and Mossotti's relation. A single permittivity is a mean over directions, and the single index and the reflectance follow from the mean electronic permittivity. The principal indices are listed lowest first, and the birefringence is their spread.", "Tensors have x along a and y in the plane of a and b, and a Born tensor is that of the atom at its site's listed position, with a row for each direction of the field. An element's sites are numbered in the structure's order.", "The structure's stability wasn't tested in HSE06.", "The values leave out spin–orbit coupling.", "The remaining notes are on the crystal's structure and ground state.", "In our tests on oxides, the gap in r²SCAN with a U missed measured ones by 0.5 eV on average, and was about as often too wide as too narrow.", "r²SCAN+U can choose the wrong magnetic order, or give one to a crystal that really has none."], "values": {"electronic_permittivity": 4.99, "refractive_index": 2.23, "principal_refractive_indices": [2.184, 2.237, 2.282], "birefringence": 0.098, "reflectance_below_the_gap": 0.146, "electronic_polarisability_Å3_per_formula_unit": 13.8, "electronic_permittivity_tensor": [[5.01, 0, -0.05], [0, 4.77, 0], [-0.05, 0, 5.19]], "born_charges_e": [{"site": "Fe1", "mean": 3.92, "tensor": [[3.44, 0.05, -0.27], [0.04, 4.36, 0.51], [-0.42, 0.16, 3.95]]}, {"site": "Fe2", "mean": 4.0, "tensor": [[3.93, 0.16, 0.25], [0.14, 3.74, -0.15], [0.1, 0.04, 4.32]]}, {"site": "Te", "mean": 4.13, "tensor": [[5.22, 0.15, -0.18], [0.05, 3.38, -0.65], [0.03, -1.1, 3.79]]}, {"site": "O1", "mean": -2.63, "tensor": [[-2.05, 0.12, -0.06], [0.09, -2.94, 0.3], [0.04, 0.62, -2.9]]}, {"site": "O2", "mean": -2.61, "tensor": [[-2.26, -0.16, 0.34], [-0.1, -2.76, 0.29], [0.5, 0.29, -2.83]]}, {"site": "O3", "mean": -2.16, "tensor": [[-1.91, 0.23, -0.7], [-0.08, -2.16, 0.65], [-0.6, 1.0, -2.4]]}, {"site": "O4", "mean": -2.31, "tensor": [[-2.48, 1.19, 0.65], [0.82, -2.05, 0.31], [0.83, -0.34, -2.39]]}, {"site": "O5", "mean": -2.33, "tensor": [[-3.88, 0.85, -0.01], [0.37, -1.57, -0.68], [-0.49, -0.32, -1.55]]}]}, "structure": {"cell": {"a": 7.699, "b": 4.955, "c": 10.878, "beta": 103.07}, "sites": [["Fe", "4e", 0.0322, 0.0634, 0.3675], ["Fe", "4e", 0.1838, 0.04, 0.0928], ["Te", "4e", 0.3582, 0.5513, 0.3359], ["O", "4e", 0.0519, 0.7505, 0.4847], ["O", "4e", 0.0945, 0.625, 0.7308], ["O", "4e", 0.2321, 0.1056, 0.6851], ["O", "4e", 0.2594, 0.2078, 0.9362], ["O", "4e", 0.4233, 0.6293, 0.6576]], "relaxed_in": "r²SCAN+U (U = 2.5 eV on Fe)", "starting_structure": "a calculated one from the Materials Project"}, "ground_state": {"method": "r²SCAN+U", "program": "dft", "energy_above_hull_meV_per_atom": 1, "magnetic_order": "antiferromagnetic"}, "run_times": {"this_property": ["HSE06 single point (32 atoms, 12 k-points, spin-polarised): 1.7 min on 16 vCPUs (AMD EPYC).", "HSE06 DFPT permittivity and Born charges with their ground state (32 atoms, 12 k-points, spin-polarised): 24 min on 32 vCPUs (AMD EPYC).", "Together these used 13 vCPU-hours."]}}